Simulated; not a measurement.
{"formula": "RbNa2Fe3(P2O7)2Cl", "space_group": "C2/c", "property": "magnetic ground state among collinear orders", "method": {"name": "r²SCAN+U (U = 2.5 eV on Fe)", "program": "dft", "known_error": "On oxides and halides with a U in our tests, it told rightly whether a magnet has a net moment or is an antiferromagnet in 158 of 184, missed measured ordered moments by 0.3 μB on average, and gave an order to 10 of 11 that really have none. Its competing phases and elements may have used any of our builds. Put on one zero, their energies agreed within 0.13 meV per atom in nine of ten, but about one magnetic run in fifty ended in another state."}, "notes": ["The moments are spins alone, and a site's is that within a sphere whose radius is about 0.4 of its atom's shortest bond.", "A label such as Fe1 counts that element's sites, in the structure's order.", "In our tests on oxides, the gap in r²SCAN with a U missed measured ones by 0.5 eV on average, and was about as often too wide as too narrow."], "caution": "Some of these results are doubtful; see the notes after them.", "values": {"magnetic_order": "antiferromagnetic", "kind_of_order_is_decided_in_this_method": true, "net_moment_μB_per_formula_unit": 0.0, "site_moments_μB": {"Fe1": [3.35, -3.35], "Fe2": [3.46, -3.46], "O1": [0.03, -0.03], "O3": [0.04, -0.04, 0.0]}, "list_of_orders": [{"order": "the ground state's order (spins opposed in half of the Fe1–Fe2 pairs at 3.60 Å, half at 4.07 Å, none of the Fe2–Fe2 pairs at 4.94 Å, all of the Fe1–Fe1 pairs at 5.19 Å and all of the Fe2–Fe2 pairs at 5.63 Å)", "energy_meV_per_magnetic_atom": -8.6}, {"order": "spins opposed in none of the Fe1–Fe2 pairs at 3.60 Å, all at 4.07 Å, all of the Fe2–Fe2 pairs at 4.94 Å, all of the Fe1–Fe1 pairs at 5.19 Å and none of the Fe2–Fe2 pairs at 5.63 Å", "energy_meV_per_magnetic_atom": -6.8}, {"order": "spins opposed in all of the Fe1–Fe2 pairs at 3.60 Å, none at 4.07 Å, none of the Fe2–Fe2 pairs at 4.94 Å, all of the Fe1–Fe1 pairs at 5.19 Å and none of the Fe2–Fe2 pairs at 5.63 Å", "energy_meV_per_magnetic_atom": -6.6}, {"order": "parallel spins", "energy_meV_per_magnetic_atom": 0}]}, "structure": {"cell": {"a": 20.886, "b": 5.194, "c": 13.706, "beta": 119.04}, "sites": [["Rb", "4a", 0, 0, 0], ["Na", "8f", 0.2205, 0.0362, 0.1521], ["Fe", "4e", 0, 0.5579, 0.25], ["Fe", "8f", 0.1533, 0.0087, 0.8417], ["P", "8f", 0.118, 0.4859, 0.6721], ["P", "8f", 0.1585, 0.4766, 0.4925], ["O", "8f", 0.0392, 0.5008, 0.6477], ["O", "8f", 0.1072, 0.4666, 0.0487], ["O", "8f", 0.1194, 0.3728, 0.8837], ["O", "8f", 0.1511, 0.2179, 0.7081], ["O", "8f", 0.1571, 0.1861, 0.4746], ["O", "8f", 0.1684, 0.3034, 0.247], ["O", "8f", 0.2329, 0.4194, 0.0747], ["Cl", "4e", 0, 0.0363, 0.25]], "relaxed_in": "r²SCAN+U (U = 2.5 eV on Fe)", "starting_structure": "a measured one from the Crystallography Open Database"}, "ground_state": {"method": "r²SCAN+U", "program": "dft", "energy_above_hull_meV_per_atom": 0}, "notes_on_the_results": {"notes": ["By their coarse meshes of k-points, the list's energies can be several meV off.", "Spins are opposed in half of the Fe1–Fe2 pairs at 3.60 Å and in half at 4.07 Å. The pairs that Cl bridges at over 140° are Fe–Cl–Fe at 5.19 Å (180°) and 5.63 Å (171°), all opposed.", "This is the lowest state found from 26 collinear starts. The list's distances and energies, per Fe, are from rougher runs with fewer k-points, on the structure relaxed from parallel spins. With the full k-points, and relaxed only where that promised a gain, this state lies 8.6 meV per Fe below parallel spins. Relaxing this order promised next to no gain, so its structure is the one to which the parallel start relaxed. The list leaves out further states, from −6.6 up.", "The electrons with a U may settle in several states, and this is the lowest that a search found in this cell."]}}